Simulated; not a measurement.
{"material": "amorphous SiO₂/largely crystalline HfO₂ with an oxide layer of Nb, at 10.9×10¹⁴ cations/cm²", "family": "thinner and thicker dipole layers between amorphous silica and largely crystalline hafnia", "design": {"dopant": "Nb", "codopant": null, "share": 50, "cations": 12}, "added_cations_1e14_per_cm2": {"Nb": 10.88}, "method": "Learned potentials made this structure. NEP89 quenched the two films, and PET-MAD relaxed them, and then, with every mass set to 25 u, melted the middle of the stack at 5000 K, held it at 3200 K for 4.5 ps, cooled it to 1400 K in 9 ps and then to 100 K, and relaxed it. r²SCAN at 500 eV (PAW, Γ point, dipole correction) then relaxed it for up to 12 steps, towards 0.12 eV/Å. Atoms tagged 0 stayed where the potentials put them, and those tagged 2 moved as one body. The undoped stacks' and crystalline oxides' values were calculated beforehand in the DFT code, with the same PAW files. A threshold shift is the vacuum step of a blank, which is the same stack with a layer of HfO₂, less this stack's. The blank's layer has as many cations as this one. What HSE06 adds to the blank is taken from a blank with eight. No cell was tested for whether bonds still join the silica to the hafnia.", "check_against_measurements": "At this dose the method failed its check. With La, Al and Y, mean shifts from the blank were 0.37 V off, where predicting no shift gives 0.29, though the three came out in the measured order. From the stack with no layer, which wasn't the check's zero, they were 0.20 V off. The measured values were interpolated or scaled from other doses, and the other elements and quantities are unchecked at this one. No measured shift was compared for Nb.", "limits": "There is no silicon channel, gate metal or fixed charge, and the layer was put at the interface by hand. The potentials have no explicit long-range electrostatics. PET-MAD's energies favour large dipoles more than r²SCAN's do, so it probably exaggerates differences between layers. The slab's free faces can set its gap. The melt's height is fixed by an assumed volume for each oxide, which the added thickness mostly repeats.", "note": "This is one small glass. Its step scatters from glass to glass by 0.6 to 1.2 V, depending on the layer, so only the mean of many is a prediction. A state's shares are as the DFT code divides it among the atoms, and another division would give other shares.", "zero_of_the_shifts": "The blank only adds HfO₂ to HfO₂, which should shift nothing, yet its vacuum step lies 0.41 ± 0.05 V from that of the stack with no layer, for an unknown cause. So the zero of these shifts is unsure by about that much, and those from the blank were mostly more negative than the measured ones.", "threshold_shift_of_all_cells_V": {"mean": -0.447, "standard_error": 0.063, "cells": 127, "mean_from_the_stack_with_no_layer": -0.03}, "r2SCAN": {"vacuum_step_hafnia_less_silica_eV": -1.525, "slab_gap_eV": 3.085, "highest_filled_state_shares": {"O": 0.95, "Si": 0.04, "Hf": 0.0, "Nb": 0.01}, "lowest_empty_state_shares": {"O": 0.32, "Si": 0.0, "Hf": 0.02, "Nb": 0.65}, "threshold_shift_V": -0.251, "largest_force_left_eV_per_angstrom": 0.164, "dopants": {"Nb": {"effective_coordination_number": 4.72, "oxygen_bond_angstrom": 1.917, "share_of_its_oxygens_on_Si": 0.26, "share_of_its_oxygens_on_Hf": 0.48}}, "Si_O_Si_bridges": 42, "oxygens_on_one_Si": 13, "O_O_bonds": 0}, "structure_from_the_learned_potentials": {"cell_angstrom": [10.5, 10.5, 31.0], "elements": "O Si O Si O O O O O O Si O Si O O O O Si O Si O O O Si O O Si O O O O Si Si Si O O Si O Si O O O O O O O Si Si Si O Si O Si Si O Si O O O O Si O Si Si O O O O O O Si O O Hf O O O O O O O Hf O O Hf O O Hf Hf Hf Hf O O O O O Hf O O O O O Hf O Hf Hf Hf O Hf O Hf Hf O O O Hf O Hf Hf O O O O Hf O O O O O O Hf O O Hf O O Hf O O Hf Hf O O O O O O O O Nb O Nb O O O Nb O O Nb O Nb O O Nb O O O O O O O Nb O Nb O O O Nb Nb Nb Nb O O O O O", "tags": "100011000101101101011011100110011111000111001110001001111000010000000100112112122211122211122211212112212121122112112112212212222112221121122211111111111111111111111111111111111111111111", "positions_angstrom": [[1.737, 2.993, 10.138], [8.499, 0.38, 6.274], [6.005, 5.307, 7.866], [9.253, 5.872, 6.808], [6.272, 1.776, 12.205], [6.549, 3.431, 10.028], [2.183, 1.842, 8.054], [8.112, 10.235, 7.717], [0.698, 2.908, 6.134], [5.827, 9.182, 9.278], [9.8, 2.844, 6.981], [10.248, 8.764, 10.02], [1.024, 1.811, 9.201], [5.594, 0.103, 7.247], [9.846, 3.592, 12.298], [7.899, 7.685, 10.242], [1.512, 9.627, 7.723], [4.685, 8.495, 10.202], [10.091, 1.973, 8.318], [9.384, 7.471, 9.613], [4.171, 4.224, 9.264], [7.318, 10.379, 5.262], [6.661, 0.967, 9.637], [3.306, 3.432, 10.4], [4.285, 2.108, 10.626], [7.854, 5.862, 5.976], [1.434, 7.113, 5.959], [4.942, 0.355, 14.631], [3.178, 8.291, 9.571], [1.994, 0.681, 5.694], [9.397, 4.352, 7.347], [6.864, 7.059, 11.301], [0.249, 9.996, 11.283], [10.155, 2.216, 13.195], [1.602, 9.326, 11.862], [4.246, 9.176, 11.63], [5.011, 2.874, 6.059], [5.503, 6.865, 5.758], [4.252, 7.87, 5.766], [5.383, 7.077, 10.686], [7.999, 10.108, 14.499], [0.762, 0.495, 10.05], [9.069, 6.907, 8.072], [4.816, 9.271, 5.05], [7.426, 5.547, 11.649], [7.007, 7.904, 12.712], [3.184, 5.545, 12.839], [2.5, 8.381, 8.115], [2.096, 2.129, 6.45], [8.59, 2.023, 6.251], [2.901, 8.596, 12.39], [5.71, 4.23, 5.477], [5.738, 3.947, 8.742], [8.331, 1.03, 15.243], [4.588, 5.674, 13.627], [5.926, 2.008, 10.641], [8.772, 1.969, 14.003], [1.685, 7.072, 7.579], [0.053, 6.23, 5.841], [9.991, 10.393, 5.968], [1.025, 9.971, 6.193], [3.215, 4.395, 11.704], [6.66, 10.376, 8.429], [6.28, 5.552, 6.265], [3.852, 8.416, 7.233], [5.303, 1.534, 5.177], [3.381, 3.003, 6.024], [5.571, 2.79, 7.603], [1.128, 8.597, 5.364], [9.603, 9.222, 12.4], [5.718, 0.02, 5.624], [2.946, 6.941, 5.274], [1.102, 5.44, 22.315], [4.785, 9.068, 20.733], [6.466, 9.21, 24.13], [6.406, 10.397, 20.393], [1.421, 7.811, 21.477], [6.463, 3.963, 24.131], [2.974, 4.57, 21.034], [8.216, 3.637, 25.942], [8.216, 8.888, 25.943], [4.714, 5.077, 24.425], [4.273, 5.202, 18.993], [6.617, 3.82, 14.255], [10.028, 1.292, 21.868], [9.964, 9.211, 24.126], [1.222, 1.195, 25.89], [8.214, 10.326, 24.417], [9.464, 1.459, 18.344], [2.989, 1.195, 21.719], [10.079, 6.766, 21.743], [9.968, 1.236, 23.935], [4.716, 1.195, 25.889], [2.962, 3.964, 24.132], [8.277, 5.375, 22.287], [7.446, 1.104, 18.168], [4.716, 10.325, 24.417], [4.648, 7.741, 22.176], [1.213, 3.635, 25.95], [5.712, 7.168, 17.828], [4.934, 5.272, 22.183], [6.465, 6.487, 23.94], [2.964, 7.741, 25.521], [8.247, 0.188, 22.317], [2.964, 2.488, 25.517], [2.354, 1.445, 17.894], [9.965, 2.49, 25.518], [8.551, 3.322, 18.729], [0.083, 6.249, 18.292], [1.21, 8.888, 25.944], [1.215, 5.075, 24.424], [8.132, 9.175, 20.21], [2.457, 3.087, 16.638], [2.967, 1.241, 23.929], [3.46, 7.663, 19.811], [2.933, 6.489, 21.818], [4.71, 3.635, 25.945], [6.595, 6.611, 21.84], [1.555, 8.832, 19.578], [9.968, 3.96, 24.131], [8.208, 1.198, 25.887], [9.55, 5.618, 20.121], [1.221, 6.447, 25.893], [1.214, 10.327, 24.416], [8.387, 7.93, 21.828], [2.969, 6.491, 23.937], [2.963, 9.215, 24.135], [9.964, 6.487, 23.94], [8.217, 6.447, 25.895], [8.594, 6.15, 17.725], [6.406, 1.294, 21.834], [6.463, 1.237, 23.931], [4.716, 8.884, 25.943], [6.466, 7.739, 25.522], [1.113, 0.083, 22.225], [4.688, 2.484, 21.749], [9.965, 7.743, 25.519], [1.469, 2.508, 21.955], [4.69, 10.482, 22.317], [6.463, 2.49, 25.515], [8.217, 5.077, 24.422], [4.715, 6.444, 25.899], [1.076, 10.498, 18.503], [3.078, 10.183, 20.295], [3.725, 5.73, 16.36], [2.252, 0.437, 16.06], [9.466, 6.566, 13.274], [8.662, 7.882, 15.522], [0.44, 5.148, 16.528], [5.96, 2.083, 17.668], [9.981, 6.114, 10.428], [3.585, 9.867, 15.482], [9.405, 0.391, 20.074], [1.352, 5.128, 19.25], [4.407, 1.046, 17.595], [7.545, 7.417, 17.024], [7.724, 2.74, 21.542], [5.736, 2.775, 19.429], [3.912, 6.811, 17.842], [0.069, 0.952, 12.322], [8.309, 4.128, 20.365], [6.43, 7.909, 20.297], [10.032, 3.134, 20.857], [8.519, 8.483, 13.684], [5.62, 3.725, 16.756], [7.919, 8.825, 18.19], [2.069, 5.167, 13.98], [0.696, 2.576, 18.611], [6.506, 6.357, 15.572], [3.862, 8.617, 16.823], [6.87, 1.633, 15.698], [5.435, 4.95, 15.204], [9.436, 1.01, 16.404], [1.514, 4.102, 15.454], [2.782, 6.982, 12.206], [2.894, 2.335, 19.792], [10.106, 8.048, 19.727], [4.791, 4.135, 20.446], [1.389, 3.548, 20.263], [5.698, 2.099, 14.019], [9.267, 5.345, 11.972], [6.592, 5.107, 20.337], [1.646, 7.505, 18.024], [3.01, 8.885, 13.994], [4.199, 2.991, 14.288], [0.663, 2.782, 14.379]]}, "structure_after_r2SCAN": {"cell_angstrom": [10.5, 10.5, 31.0], "elements": "O Si O Si O O O O O O Si O Si O O O O Si O Si O O O Si O O Si O O O O Si Si Si O O Si O Si O O O O O O O Si Si Si O Si O Si Si O Si O O O O Si O Si Si O O O O O O Si O O Hf O O O O O O O Hf O O Hf O O Hf Hf Hf Hf O O O O O Hf O O O O O Hf O Hf Hf Hf O Hf O Hf Hf O O O Hf O Hf Hf O O O O Hf O O O O O O Hf O O Hf O O Hf O O Hf Hf O O O O O O O O Nb O Nb O O O Nb O O Nb O Nb O O Nb O O O O O O O Nb O Nb O O O Nb Nb Nb Nb O O O O O", "tags": "100011000101101101011011100110011111000111001110001001111000010000000100112112122211122211122211212112212121122112112112212212222112221121122211111111111111111111111111111111111111111111", "positions_angstrom": [[1.724, 2.966, 10.125], [8.499, 0.38, 6.274], [6.005, 5.307, 7.866], [9.253, 5.872, 6.808], [6.216, 1.652, 12.131], [6.52, 3.41, 10.034], [2.183, 1.842, 8.054], [8.112, 10.235, 7.717], [0.698, 2.908, 6.134], [5.905, 9.13, 9.24], [9.8, 2.844, 6.981], [10.479, 8.639, 9.933], [1.02, 1.788, 9.185], [5.594, 0.103, 7.247], [10.143, 3.499, 12.185], [8.065, 7.659, 10.262], [1.512, 9.627, 7.723], [4.782, 8.388, 10.137], [10.091, 1.973, 8.318], [9.522, 7.412, 9.582], [4.153, 4.203, 9.211], [7.318, 10.379, 5.262], [6.685, 0.958, 9.617], [3.305, 3.377, 10.327], [4.265, 2.033, 10.513], [7.854, 5.862, 5.976], [1.434, 7.113, 5.959], [4.966, 0.199, 14.45], [3.249, 8.248, 9.544], [1.994, 0.681, 5.694], [9.397, 4.352, 7.347], [6.983, 6.93, 11.204], [0.423, 9.902, 11.228], [10.44, 2.136, 13.102], [1.797, 9.27, 11.808], [4.415, 9.035, 11.595], [5.011, 2.874, 6.059], [5.503, 6.865, 5.758], [4.252, 7.87, 5.766], [5.517, 6.958, 10.54], [8.08, 10.046, 14.103], [0.793, 0.445, 9.99], [9.069, 6.907, 8.072], [4.816, 9.271, 5.05], [7.582, 5.424, 11.507], [7.072, 7.743, 12.634], [3.292, 5.446, 12.764], [2.5, 8.381, 8.115], [2.096, 2.129, 6.45], [8.59, 2.023, 6.251], [3.057, 8.466, 12.329], [5.71, 4.23, 5.477], [5.738, 3.947, 8.742], [8.485, 0.889, 14.922], [4.719, 5.541, 13.523], [5.895, 1.97, 10.583], [9.021, 1.985, 13.877], [1.685, 7.072, 7.579], [0.053, 6.23, 5.841], [9.991, 10.393, 5.968], [1.025, 9.971, 6.193], [3.317, 4.278, 11.658], [6.66, 10.376, 8.429], [6.28, 5.552, 6.265], [3.852, 8.416, 7.233], [5.303, 1.534, 5.177], [3.381, 3.003, 6.024], [5.571, 2.79, 7.603], [1.128, 8.597, 5.364], [9.749, 9.098, 12.218], [5.718, 0.02, 5.624], [2.946, 6.941, 5.274], [1.113, 4.859, 21.846], [4.887, 8.64, 20.311], [6.559, 8.662, 23.714], [6.452, 9.985, 19.973], [1.532, 7.318, 21.187], [6.556, 3.415, 23.716], [3.108, 4.027, 20.95], [8.309, 3.089, 25.526], [8.308, 8.34, 25.527], [4.806, 4.53, 24.009], [4.302, 4.807, 18.841], [6.662, 3.601, 14.026], [10.13, 0.889, 21.475], [10.057, 8.663, 23.711], [1.315, 0.647, 25.474], [8.307, 9.778, 24.001], [9.687, 1.023, 18.002], [3.104, 0.768, 21.343], [10.139, 6.316, 21.372], [10.06, 0.689, 23.52], [4.809, 0.647, 25.473], [3.055, 3.416, 23.716], [8.38, 4.858, 21.882], [7.62, 0.718, 17.782], [4.809, 9.777, 24.002], [4.718, 7.231, 21.725], [1.306, 3.087, 25.534], [5.852, 6.614, 17.594], [5.086, 4.753, 21.83], [6.558, 5.939, 23.524], [3.057, 7.193, 25.106], [8.322, -0.38, 21.894], [3.057, 1.94, 25.101], [2.552, 1.005, 17.838], [10.058, 1.943, 25.102], [8.756, 2.892, 18.402], [0.273, 5.761, 17.936], [1.303, 8.34, 25.528], [1.308, 4.528, 24.009], [8.246, 8.771, 20.047], [2.717, 2.601, 16.624], [3.06, 0.693, 23.514], [3.493, 7.29, 19.428], [3.039, 6.027, 21.391], [4.803, 3.087, 25.53], [6.686, 6.127, 21.449], [1.531, 8.501, 19.344], [10.061, 3.412, 23.715], [8.301, 0.65, 25.471], [9.618, 5.216, 19.706], [1.314, 5.9, 25.478], [1.306, 9.779, 24.001], [8.412, 7.403, 21.605], [3.062, 5.943, 23.522], [3.056, 8.668, 23.719], [10.057, 5.939, 23.524], [8.31, 5.899, 25.48], [8.845, 5.826, 17.26], [6.507, 0.845, 21.419], [6.556, 0.69, 23.515], [4.809, 8.337, 25.527], [6.559, 7.191, 25.106], [1.204, -0.43, 21.706], [4.812, 1.993, 21.516], [10.058, 7.195, 25.103], [1.551, 1.997, 21.654], [4.745, 9.955, 21.895], [6.556, 1.942, 25.099], [8.31, 4.529, 24.006], [4.808, 5.896, 25.484], [1.017, 10.169, 18.255], [3.205, 9.898, 19.728], [3.759, 5.25, 16.154], [2.323, -0.002, 15.986], [9.591, 6.474, 13.124], [8.759, 7.842, 15.319], [0.813, 4.637, 16.371], [6.137, 1.69, 17.384], [10.108, 6.012, 10.319], [3.767, 9.6, 15.458], [9.43, 0.047, 19.746], [1.597, 4.896, 19.144], [4.612, 0.563, 17.216], [7.724, 7.119, 16.742], [7.896, 2.214, 21.193], [5.893, 2.248, 19.199], [4.069, 6.424, 17.621], [0.268, 0.812, 12.295], [8.411, 3.676, 20.026], [6.544, 7.501, 19.983], [10.134, 2.82, 20.669], [8.637, 8.359, 13.47], [5.832, 3.418, 16.568], [7.998, 8.44, 17.986], [2.197, 5.043, 13.883], [0.876, 2.19, 18.507], [6.686, 6.15, 15.287], [4.028, 8.212, 16.712], [6.999, 1.432, 15.4], [5.576, 4.726, 15.05], [9.59, 0.671, 16.057], [2.059, 3.753, 15.326], [2.9, 6.867, 12.089], [3.137, 2.083, 19.574], [10.116, 7.784, 19.665], [4.859, 3.621, 20.161], [1.469, 3.268, 20.108], [5.644, 1.927, 13.92], [9.431, 5.21, 11.856], [6.69, 4.616, 19.963], [1.538, 7.249, 17.762], [3.202, 8.66, 13.947], [4.18, 2.933, 14.324], [1.054, 2.564, 14.231]]}, "run_times": ["melt and quench of 2 cells with the learned potential PET-MAD, 64 runs (186 atoms): 3,165 to 6,610 s each on 4 vCPUs (AMD EPYC, Intel Xeon).", "r²SCAN relaxation, 128 runs (186 atoms): 113 to 1,153 s each on 16 vCPUs (AMD EPYC, Intel Xeon).", "HSE06 single point, 4 runs (186 atoms): 591 to 1,228 s each on 16 vCPUs (AMD EPYC, Intel Xeon)."]}